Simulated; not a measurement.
{"formula": "Li3FeF6", "space_group": "Pna2_1", "property": "relaxed structure and formation energy", "method": {"name": "r²SCAN+U (U = 2.5 eV on Fe)", "program": "dft", "known_error": "On oxides and halides with a U in our tests, it missed measured formation enthalpies by 0.03 eV per atom and volumes by 1% on average. Its competing phases and elements may have used any of our builds. Put on one zero, their energies agreed within 0.13 meV per atom in nine of ten, but about one magnetic run in fifty ended in another state."}, "notes": ["A learned potential took the relaxation's first steps, and DFT finished it. No distortion of lower symmetry was looked for, except any that an order of spins or orbitals brings, so the crystal may be unstable against one.", "The hull is built from a list of measured and predicted phases of these elements, in the same method. Most of those were relaxed by a learned potential and then loosely by DFT, which in a few left the potential's cell as it was.", "The energies of the metals with a U, and of O₂, F₂ and Cl₂, each have a shift that is fitted to measured formation enthalpies.", "In our tests on fluorides of Cr and Co, the method favoured the metal's higher valence by about 0.2 eV per metal atom, which bears on the energy above the hull.", "A label such as Li1 counts that element's sites, in the structure's order.", "The formation energy is relative to bcc Li, Fe's fitted energy and F₂'s fitted energy.", "The relaxed crystal is itself among the listed phases, one from the Materials Project.", "In our tests on five chlorides and bromides, the gap in r²SCAN with a U was up to 1.5 eV too narrow. We have tested no fluoride, whose gap may be several eV too narrow.", "r²SCAN+U can choose the wrong magnetic order, or give one to a crystal that really has none."], "caution": "Some of these results are doubtful; see the notes after them.", "structure": {"cell": {"a": 9.52, "b": 8.434, "c": 5.003}, "sites": [["Li", "4a", 0.1026, 0.0524, 0], ["Li", "4a", 0.1247, 0.6373, 0.4916], ["Li", "4a", 0.1489, 0.4481, 0.9979], ["Fe", "4a", 0.1287, 0.2587, 0.4985], ["F", "4a", 0.0095, 0.4187, 0.675], ["F", "4a", 0.0205, 0.0918, 0.656], ["F", "4a", 0.0228, 0.2556, 0.1679], ["F", "4a", 0.2305, 0.4409, 0.3512], ["F", "4a", 0.2412, 0.2659, 0.819], ["F", "4a", 0.2489, 0.6092, 0.8155]], "relaxed_in": "r²SCAN+U (U = 2.5 eV on Fe)", "before_relaxation": {"source": "a calculated one from the Materials Cloud three-dimensional crystals database, as copied in the data set Massive Atomic Diversity", "space_group": "Pna2_1", "cell": {"a": 9.613, "b": 8.444, "c": 5.009}, "sites": [["Li", "4a", 0.1038, 0.0515, 0], ["Li", "4a", 0.1239, 0.6381, 0.4903], ["Li", "4a", 0.1483, 0.4486, 0.9971], ["Fe", "4a", 0.129, 0.2587, 0.498], ["F", "4a", 0.0103, 0.4187, 0.6749], ["F", "4a", 0.0218, 0.0917, 0.6545], ["F", "4a", 0.0241, 0.2558, 0.1671], ["F", "4a", 0.2294, 0.4423, 0.3512], ["F", "4a", 0.2412, 0.2663, 0.8172], ["F", "4a", 0.2487, 0.6103, 0.8142]]}}, "values": {"formation_energy_eV_per_atom": -2.974, "energy_above_hull_meV_per_atom": 0, "band_gap_eV": 3.94, "gap_is_direct": false, "least_direct_gap_eV": 4.69, "density_g_per_cm3": 3.15, "volume_Å3_per_atom": 10.04, "magnetic_order": "ferromagnetic", "kind_of_order_is_decided_in_this_method": false, "net_moment_μB_per_formula_unit": 5.0, "dimensions_of_bonding": 3, "is_polar": true, "nearest_neighbours_Å": {"Li–F": 1.86, "Fe–F": 1.91}, "neighbours": {"Li1 and Li2": "6 F at 1.86 to 2.41 Å [LiF₆ octahedron, uneven bonds, angles 74 to 116°]", "Li3": "6 F at 1.89 to 2.19 Å [LiF₆ octahedron, uneven bonds, angles 81 to 105°]", "Fe": "6 F at 1.91 to 1.97 Å [FeF₆ octahedron, angles 84 to 95°]", "F1": "1 Fe at 1.97 Å and 4 Li at 2.08 to 2.33 Å", "F2": "2 Li at 1.86 and 1.92 Å and 1 Fe at 1.91 Å", "F3 and F6": "3 Li at 1.89 to 2.19 Å and 1 Fe at 1.94 to 1.95 Å", "F4": "3 Li (1 at 1.93, 1 at 1.99 and 1 at 2.06 Å) and 1 Fe at 1.96 Å", "F5": "3 Li (1 at 1.88, 1 at 1.98 and 1 at 2.41 Å) and 1 Fe at 1.93 Å"}, "shortest_distances_of_other_pairs_Å": {"Li–Li": 2.69, "Li–Fe": 2.97}, "lowest_mixture_of_other_formulas": [{"formula": "LiFeF4", "space_group": "Pbcn", "share_of_atoms": 0.6, "formation_energy_eV_per_atom": -2.828, "structure_is_from": "our own calculations"}, {"formula": "LiF", "space_group": "Fm-3m", "share_of_atoms": 0.4, "formation_energy_eV_per_atom": -3.182, "structure_is_from": "the Materials Project"}], "energy_above_that_mixture_meV_per_atom": -4}, "notes_on_the_results": {"notes": ["The lowest orders that were compared lie within 1 meV per magnetic atom of each other, so in this method the crystal would order only below about 10 K, if at all, unless other pairs of spins couple more strongly.", "Through its 6 F, Li1 shares a face with 1 Li, edges with 1 Li and 2 Fe, and corners with 5 Li (Li–F–Li 119 to 130°) and 2 Fe. Through its 6 F, Li2 shares faces with 2 Li, edges with 2 Li and 1 Fe, and corners with 4 Li (Li–F–Li 119 to 140°) and 4 Fe. Through its 6 F, Li3 shares a face with 1 Li, edges with 3 Li and 2 Fe, and corners with 5 Li (Li–F–Li 121 to 136°) and 2 Fe. Through its 6 F, Fe shares edges with 5 Li, and corners with 8 Li.", "Another structure of this formula, one from the Materials Project in space group R-3, lies 18 meV per atom above the crystal.", "The magnetic order is undecided, since the lowest states are too close to rank with confidence.", "The gap depends on the order: in r²SCAN+U and on the same k-points, another state, with opposed spins and no net moment, has a gap that is 0.05 eV wider.", "Occupations of the d shells' natural orbitals, out of 1 for each spin, with U = 2.5 eV on Fe: Fe, majority 1.00 × 2, 0.99 × 3 and minority 0.21, 0.20, 0.08 × 2, 0.07.", "The band gap runs from the top of the valence bands at a point near k = (0.5, 0.47, 0.12) in the majority spin to the bottom of the conduction bands at Γ in the other. The least direct gap within one spin lies at Γ. Here k is in the reciprocal axes of the conventional cell."]}, "run_times": {"relaxation_and_ground_state": ["The learned potential PET-OMat, first guess at the structure, which DFT may not use (40 atoms): 13 s on 4 vCPUs (AMD EPYC).", "r²SCAN+U single point, 20 runs (spin-polarised): from 13 s (40 atoms, 24 k-points, light settings) to 1.8 min (80 atoms, 60 k-points) on 16 vCPUs (AMD EPYC), summing to 11 min.", "r²SCAN+U single point, 2 runs (40 atoms, 24 k-points): 17 s (light settings) and 32 s (spin-polarised) on 4 vCPUs (AMD EPYC).", "r²SCAN+U relaxation (40 atoms, 24 k-points, spin-polarised, 5 steps): 30 s on 16 vCPUs (AMD EPYC).", "r²SCAN+U single point with band energies, 3 runs (40 atoms, 120 k-points, spin-polarised): from 45 s (bands at 10 k-points) to 1.9 min (bands at 20 k-points) on 16 vCPUs, summing to 3.8 min.", "Together these used 4.2 vCPU-hours."]}}